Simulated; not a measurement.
{"material": "Pm-3m HoHg(110) on P-6m2 WC(10-10)", "family": "joints between two conductors", "design": {"substrate": "WC", "film": "HoHg", "fit": 1}, "method": "One abrupt interface between two stoichiometric slabs in vacuum, at 0 K, with the film strained to the substrate. Indices are on the axes of each space group's standard setting. Each crystal was relaxed beforehand in r²SCAN+rVV10 in VASP. The learned potential PET-MAD ranked its faces and endings, and with D3 chose the arrangement, and but for magnetic metals and some other magnets set the film's thinning and inner displacements and each slab's far face, which DFT holds as they are. r²SCAN+rVV10 in our DFT code (PAW, 480 eV, dipole correction) relaxed up to 6 Å on each side of the interface, and the same atoms of each slab alone, for up to three pairs of endings. The values are those of the pair with the highest work of separation less the cost of its two cuts, which is the potential's less what the bare slabs gain in DFT.", "check_against_measurements": {"summary": "The works were compared with published values for 30 pairs. The 6 pairs of solid elements, whose values rest on estimated surface energies, were 0.27 J/m² off (root mean square), but the 24 of a metal on a carbide, nitride or boride, mostly measured as liquid drops and then raised by 28% (the median by which the solid metals' calculated surface energies exceed their liquids' measured surface tensions), were 1.3 J/m² too high on average, and their differences hardly beat predicting none (1.15 against 1.26 J/m²). The work functions of 41 faces, nearly all of elements, were 0.31 eV off, and 0.11 eV too low on average. Works between other compounds, and the distance, are unchecked. About a fifth of the library was added after this comparison: most of its magnets, ordered alloys and semimetals, every crystal of over 24 atoms, and those with Pr, Nd or a noble gas.", "properties": {"work of separation": {"bar": "missed, with an error in a change of 1.18 J/m², against a bar of 0.45 and 1.44 for predicting no change", "least_change_taken_as_resolved": "1.45 J/m²"}, "contact potential": {"bar": "missed, with an error in a change of 0.41 eV, against a bar of 0.30 and 0.82 for predicting no change", "least_change_taken_as_resolved": "0.45 eV"}}}, "known_limit": "Where our DFT code holds a lanthanide's 4f shell in the core, it uses pslibrary's PAW files with an added f projector. That projector was set by agreement with VASP, so a repeat in VASP isn't wholly independent.", "warnings": ["The 4f electrons of Ho are held in the core, as for a trivalent atom, by pslibrary's PAW files with an added f projector that was set by agreement with VASP.", "Nothing tests how far the two crystals would react in time, or whether this interface could be grown. Other faces, endings or oxygen contents can give very different values."], "substrate": {"formula": "WC", "space_group": "P-6m2", "lattice_lengths_A": [2.905, 2.905, 2.833], "face": "(10-10)", "cells_in_the_ending": 1, "outer_planes_before_relaxing": "C, W at 0.8 Å, C at 2.5 Å", "on_the_relaxed_bare_face": "each element's outermost atom lies at a depth of 0.0 Å for C and 0.6 Å for W", "bare_work_function_eV": 5.47}, "film": {"formula": "HoHg", "space_group": "Pm-3m", "lattice_lengths_A": [3.66, 3.66, 3.66], "face": "(110)", "cells_in_the_ending": 1, "outer_planes_before_relaxing": "HoHg, HoHg at 2.6 Å", "on_the_relaxed_bare_face": "each element's outermost atom lies at a depth of 0.0 Å for Ho and 0.0 Å for Hg", "note": "The lattice lengths are the unstrained crystal's, and the bare levels the strained film's.", "bare_work_function_eV": 3.83}, "fit": "4 cells of HoHg(110) on 9 of WC(10-10), with [1-1-2] along [1-210], in 74.1 Å² and 130 atoms; the film is strained by +0.5% and −2.8% in the plane and +1.1% along its normal", "values": {"work_of_separation_J_per_m2": 3.18, "shortest_distance_across_A": 2.45, "contact_potential_eV": -1.64}, "standard_errors": {}, "definitions": {"work_of_separation_J_per_m2": "The energy to part the interface into two relaxed slabs, with the film still strained.", "shortest_distance_across_A": "The shortest distance between an atom of the substrate and one of the film.", "contact_potential_eV": "The film's work function less the substrate's, on the bare faces that join."}, "search": ["the learned potential PET-MAD, with D3's dispersion, relaxed 32 placings, and has a work of separation of 3.04 J/m² for this one", "WC ends, before relaxing and in one cell of its face, in C, W at 0.8 Å, C at 2.5 Å", "HoHg ends, before relaxing and in one cell of its face, in HoHg, HoHg at 2.6 Å", "the potential has no spin, and was given Y in place of Ho"], "other_endings": [], "bonding": "shortest distance across 2.45 Å (Ho–C, the film's atom first); contacts within 1.17 times their covalent radii and 0.7 Å of both atoms' shortest: Ho–C 13.5 per nm² at 2.45–2.82 Å, Ho–W 4.1 per nm² at 2.75–2.89 Å, Hg–W 5.4 per nm² at 3.10–3.12 Å", "structure": {"cell_A": [[0.0, 8.715, 0.0], [-8.499, -2.905, 0.0], [0.0, 0.0, 38.4]], "symbols": "W C W C W C W C W C W C W C W C W C W C W C W C W C W C W C W C W C W C W C W C W C W C W C W C W C W C W C W C W C W C W C W C W C W C W C W C W C W C W C W C W C W C W C W C W C Ho Hg Ho Hg Ho Hg Ho Hg Ho Hg Ho Hg Ho Hg Ho Hg Ho Hg Ho Hg Ho Hg Ho Hg Ho Hg Ho Hg Ho Hg Ho Hg Ho Hg Ho Hg Ho Hg Ho Hg", "substrate_atoms": 90, "positions_from_the_learned_potential_A": [[-5.67, -0.0, 7.44], [-4.25, 1.45, 8.16], [-5.67, 1.45, 9.87], [-4.25, -0.0, 10.72], [-5.67, 0.0, 12.4], [-4.25, 1.45, 13.23], [-5.66, 1.45, 14.92], [-4.25, -0.0, 15.75], [-5.66, -0.0, 17.47], [-4.23, 1.42, 18.2], [-5.67, 2.9, 7.44], [-4.25, 4.36, 8.16], [-5.67, 4.36, 9.87], [-4.25, 2.9, 10.72], [-5.67, 2.9, 12.4], [-4.25, 4.36, 13.23], [-5.66, 4.35, 14.91], [-4.25, 2.9, 15.76], [-5.66, 2.9, 17.48], [-4.28, 4.38, 18.18], [-5.67, 5.81, 7.44], [-4.25, -1.45, 8.16], [-5.67, -1.45, 9.87], [-4.25, 5.81, 10.72], [-5.67, 5.81, 12.4], [-4.25, -1.45, 13.23], [-5.66, -1.45, 14.91], [-4.23, 5.81, 15.73], [-5.66, 5.81, 17.33], [-4.28, 7.24, 18.24], [-2.84, -0.0, 7.44], [-1.42, 1.45, 8.16], [-2.83, 1.45, 9.87], [-1.42, -0.0, 10.72], [-2.83, 0.0, 12.4], [-1.42, 1.45, 13.23], [-2.83, 1.46, 14.92], [-1.4, 0.0, 15.75], [-2.82, -0.0, 17.39], [-1.45, 1.45, 18.26], [-2.84, 2.9, 7.44], [-1.42, 4.36, 8.16], [-2.83, 4.36, 9.87], [-1.42, 2.9, 10.72], [-2.83, 2.9, 12.4], [-1.42, 4.36, 13.23], [-2.83, 4.35, 14.93], [-1.42, 2.91, 15.78], [-2.84, 2.9, 17.47], [-1.38, 4.35, 18.27], [-2.84, 5.81, 7.44], [-1.42, 7.26, 8.16], [-2.83, 7.26, 9.87], [-1.42, 5.81, 10.72], [-2.83, 5.81, 12.4], [-1.42, 7.26, 13.23], [-2.83, 7.26, 14.91], [-1.43, 5.81, 15.75], [-2.83, 5.81, 17.5], [-1.42, 7.27, 18.16], [-0.0, -0.0, 7.44], [-7.09, -1.45, 8.16], [-0.0, 1.45, 9.87], [-7.09, 5.81, 10.72], [0.0, 0.0, 12.4], [-7.08, -1.45, 13.23], [-8.5, -1.45, 14.93], [-7.1, 5.81, 15.73], [-8.49, 5.81, 17.5], [-7.05, -1.48, 18.17], [-0.0, 2.9, 7.44], [-7.09, 1.45, 8.16], [-0.0, 4.36, 9.87], [-7.09, -0.0, 10.72], [0.0, 2.9, 12.4], [-7.08, 1.45, 13.23], [-8.5, 1.45, 14.92], [-7.08, -0.0, 15.76], [-8.48, 0.0, 17.47], [-7.09, 1.47, 18.19], [-0.0, 5.81, 7.44], [-7.09, 4.36, 8.16], [-0.0, 7.26, 9.87], [-7.09, 2.9, 10.72], [0.0, 5.81, 12.4], [-7.08, 4.36, 13.23], [-8.5, 4.36, 14.91], [-7.08, 2.9, 15.75], [-0.01, 5.81, 17.39], [-7.06, 4.36, 18.26], [-3.53, -0.09, 30.95], [-6.72, -0.09, 30.96], [-5.66, 1.36, 28.27], [-4.59, -1.54, 28.31], [-3.53, -0.09, 25.62], [-6.72, -0.09, 25.62], [-5.67, 1.37, 22.86], [-4.58, -1.53, 22.97], [-3.57, -0.1, 20.18], [-6.8, -0.11, 20.33], [-1.41, 2.81, 30.95], [-4.6, 2.81, 30.96], [-3.53, 4.27, 28.27], [-2.47, 1.36, 28.31], [-1.41, 2.82, 25.62], [-4.6, 2.82, 25.62], [-3.6, 4.25, 22.96], [-2.46, 1.37, 23.03], [-1.41, 2.82, 20.32], [-4.52, 2.84, 20.33], [-5.66, 5.72, 30.95], [-0.35, -0.09, 30.96], [-7.78, -1.54, 28.27], [-6.72, 4.27, 28.31], [-5.66, 5.72, 25.62], [-0.35, -0.09, 25.62], [-7.73, -1.52, 22.94], [-6.75, 4.28, 22.99], [-5.67, 5.71, 20.1], [-0.42, -0.13, 20.57], [-7.78, 2.81, 30.95], [-2.47, 5.72, 30.96], [-1.41, 7.17, 28.27], [-0.34, 4.27, 28.31], [-7.78, 2.82, 25.62], [-2.47, 5.72, 25.62], [-1.41, 7.18, 23.04], [-0.37, 4.28, 23.04], [-7.75, 2.82, 20.18], [-2.41, 5.74, 20.58]], "relaxed_positions_A": [[-5.67, -0.0, 7.44], [-4.25, 1.45, 8.16], [-5.67, 1.45, 9.87], [-4.25, -0.0, 10.72], [-5.67, 0.0, 12.4], [-4.25, 1.45, 13.23], [-5.67, 1.45, 14.92], [-4.25, -0.0, 15.75], [-5.66, -0.01, 17.45], [-4.22, 1.42, 18.2], [-5.67, 2.9, 7.44], [-4.25, 4.36, 8.16], [-5.67, 4.36, 9.87], [-4.25, 2.9, 10.72], [-5.67, 2.9, 12.4], [-4.25, 4.36, 13.23], [-5.66, 4.35, 14.91], [-4.25, 2.9, 15.75], [-5.68, 2.91, 17.46], [-4.29, 4.38, 18.15], [-5.67, 5.81, 7.44], [-4.25, -1.45, 8.16], [-5.67, -1.45, 9.87], [-4.25, 5.81, 10.72], [-5.67, 5.81, 12.4], [-4.25, -1.45, 13.23], [-5.67, -1.45, 14.91], [-4.23, 5.81, 15.73], [-5.67, 5.8, 17.35], [-4.27, 7.25, 18.25], [-2.84, -0.0, 7.44], [-1.42, 1.45, 8.16], [-2.83, 1.45, 9.87], [-1.42, -0.0, 10.72], [-2.83, 0.0, 12.4], [-1.42, 1.45, 13.23], [-2.83, 1.46, 14.91], [-1.4, 0.0, 15.75], [-2.82, 0.0, 17.39], [-1.43, 1.47, 18.25], [-2.84, 2.9, 7.44], [-1.42, 4.36, 8.16], [-2.83, 4.36, 9.87], [-1.42, 2.9, 10.72], [-2.83, 2.9, 12.4], [-1.42, 4.36, 13.23], [-2.83, 4.36, 14.92], [-1.42, 2.91, 15.78], [-2.84, 2.9, 17.44], [-1.39, 4.34, 18.28], [-2.84, 5.81, 7.44], [-1.42, 7.26, 8.16], [-2.83, 7.26, 9.87], [-1.42, 5.81, 10.72], [-2.83, 5.81, 12.4], [-1.42, 7.26, 13.23], [-2.83, 7.26, 14.91], [-1.43, 5.8, 15.75], [-2.84, 5.81, 17.47], [-1.42, 7.27, 18.13], [-0.0, -0.0, 7.44], [-7.09, -1.45, 8.16], [-0.0, 1.45, 9.87], [-7.09, 5.81, 10.72], [0.0, 0.0, 12.4], [-7.08, -1.45, 13.23], [-8.5, -1.45, 14.92], [-7.1, 5.81, 15.74], [-8.49, 5.81, 17.47], [-7.04, -1.47, 18.15], [-0.0, 2.9, 7.44], [-7.09, 1.45, 8.16], [-0.0, 4.36, 9.87], [-7.09, -0.0, 10.72], [0.0, 2.9, 12.4], [-7.08, 1.45, 13.23], [-8.5, 1.45, 14.91], [-7.08, 0.0, 15.75], [-8.48, 0.01, 17.44], [-7.1, 1.48, 18.18], [-0.0, 5.81, 7.44], [-7.09, 4.36, 8.16], [-0.0, 7.26, 9.87], [-7.09, 2.9, 10.72], [0.0, 5.81, 12.4], [-7.08, 4.36, 13.23], [-8.5, 4.36, 14.91], [-7.08, 2.91, 15.75], [-0.02, 5.8, 17.38], [-7.07, 4.36, 18.26], [-3.54, -0.07, 30.81], [-6.73, -0.07, 30.83], [-5.66, 1.38, 28.14], [-4.6, -1.52, 28.17], [-3.54, -0.07, 25.48], [-6.73, -0.07, 25.48], [-5.67, 1.38, 22.83], [-4.58, -1.51, 22.91], [-3.56, -0.1, 20.18], [-6.79, -0.09, 20.34], [-1.42, 2.83, 30.81], [-4.6, 2.83, 30.83], [-3.54, 4.29, 28.14], [-2.47, 1.38, 28.17], [-1.42, 2.83, 25.48], [-4.6, 2.83, 25.48], [-3.6, 4.28, 22.9], [-2.45, 1.39, 22.93], [-1.41, 2.84, 20.28], [-4.53, 2.85, 20.33], [-5.66, 5.74, 30.81], [-0.35, -0.07, 30.83], [-7.79, -1.52, 28.14], [-6.72, 4.29, 28.17], [-5.66, 5.74, 25.48], [-0.35, -0.07, 25.48], [-7.73, -1.52, 22.9], [-6.76, 4.28, 22.91], [-5.67, 5.74, 20.1], [-0.42, -0.09, 20.56], [-7.79, 2.83, 30.81], [-2.48, 5.74, 30.83], [-1.41, 7.19, 28.14], [-0.35, 4.29, 28.17], [-7.79, 2.83, 25.48], [-2.48, 5.74, 25.48], [-1.42, 7.19, 22.97], [-0.39, 4.28, 22.94], [-7.77, 2.86, 20.17], [-2.42, 5.74, 20.54]], "largest_force_eV_per_A": 0.024}, "run_times": ["structure search with the learned potential PET-MAD and D3 (130 atoms): 204 s on 16 vCPUs (AMD EPYC).", "r²SCAN+rVV10 relaxation of a slab in our DFT code, 3 runs (40 to 130 atoms): 89 to 182 s each on 16 vCPUs (AMD EPYC, Intel Xeon).", "r²SCAN+rVV10 single point of a slab in our DFT code, 3 runs (40 to 130 atoms): 42 to 416 s each on 16 vCPUs (AMD EPYC, Intel Xeon)."]}